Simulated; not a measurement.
{"formula": "Sr5MgZn4", "space_group": "P4/mmm", "property": "electric field gradients and quadrupole couplings", "method": {"name": "r²SCAN", "program": "dft", "known_error": "In our tests on 74 crystals, 83 quadrupole couplings of various elements lay typically 10% from the measured ones, and within 25% four times in five, though small ones can be far off."}, "notes": ["The gradients are for atoms at rest. Vzz is the tensor's principal value of largest size. A coupling is the size of eQVzz/h, for the isotope's tabulated quadrupole moment Q (Stone, IAEA, INDC(NDS)-0833, 2021). A site's number counts its element's sites in the structure's order."], "caution": "Some of these results are doubtful; see the notes after them.", "values": {"sites": {"Sr1": {"Vzz_1e21_V_per_m2": 0.23, "asymmetry": 0.0, "isotope": "87Sr", "quadrupole_coupling_size_MHz": 1.71, "highest_NQR_line_MHz": 0.285}, "Sr2": {"Vzz_1e21_V_per_m2": 0.08, "asymmetry": 0.0, "isotope": "87Sr", "quadrupole_coupling_size_MHz": 0.621, "highest_NQR_line_MHz": 0.103}, "Sr3": {"Vzz_1e21_V_per_m2": -0.67, "asymmetry": 0.0, "isotope": "87Sr", "quadrupole_coupling_size_MHz": 4.91, "highest_NQR_line_MHz": 0.818}, "Mg": {"Vzz_1e21_V_per_m2": -0.21, "asymmetry": 0.0, "isotope": "25Mg", "quadrupole_coupling_size_MHz": 0.99, "highest_NQR_line_MHz": 0.297}, "Zn1": {"Vzz_1e21_V_per_m2": 0.04}, "Zn2": {"Vzz_1e21_V_per_m2": 0.2, "asymmetry": 0.0, "Vzz_axis": "along c", "isotope": "67Zn", "quadrupole_coupling_size_MHz": 0.601, "highest_NQR_line_MHz": 0.18}}}, "structure": {"cell": {"a": 3.905, "c": 20.126}, "sites": [["Sr", "1a", 0, 0, 0], ["Sr", "2g", 0, 0, 0.1924], ["Sr", "2g", 0, 0, 0.3826], ["Mg", "1d", 0.5, 0.5, 0.5], ["Zn", "2h", 0.5, 0.5, 0.0956], ["Zn", "2h", 0.5, 0.5, 0.2899]], "relaxed_in": "r²SCAN", "starting_structure": "a calculated one from the Alexandria database"}, "ground_state": {"method": "r²SCAN", "program": "dft", "energy_above_hull_meV_per_atom": 39, "magnetic_order": "none"}, "notes_on_the_results": {"notes": ["At Zn1, a coarser mesh of k-points changes the gradient by 34%.", "At Zn2, a coarser mesh of k-points changes the gradient by 13%.", "At Sr1, Sr2, Sr3 and Mg, a coarser mesh of k-points may change the gradient by up to a quarter, or by 0.04 × 10²¹ V/m² where it is small.", "At Zn1 the asymmetry comes out as 0.00, with Vzz along c, and 67Zn's coupling and highest NQR line as 0.112 and 0.034 MHz. Only Vzz is given as a value, and it shows only that the gradient is near zero, since in a metal so small a one may be mostly the k-mesh's noise."]}, "run_times": {"this_property": ["r²SCAN single point with electric field gradients, 2 runs (10 atoms): 11 s (676 k-points) and 21 s (1,350 k-points) on 16 vCPUs (AMD EPYC)."]}}